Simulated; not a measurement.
{"formula": "Hf3NiPd2Al3", "space_group": "P-62m", "property": "electric field gradients and quadrupole couplings", "method": {"name": "r²SCAN", "program": "our DFT code", "known_error": "In our tests on 74 crystals, 83 quadrupole couplings of various elements lay typically 10% from the measured ones, and within 25% four times in five, though small ones can be far off."}, "notes": ["The gradients are for atoms at rest. Vzz is the tensor's principal value of largest size. A coupling is the size of eQVzz/h, for the isotope's tabulated quadrupole moment Q (Stone, IAEA, INDC(NDS)-0833, 2021).", "Spin–orbit coupling is left out, which can move the gradients at and beside Hf. In our tests it moved some heavy elements' by next to nothing, and Bi's in Bi₂Se₃ by over half.", "The gradient at Pd is what is left of large parts that cancel. In our repeats of gradients over 0.3 × 10²¹ V/m² that passed our other checks, our DFT code's and VASP's sizes differed by over a quarter at 3 of 36 sites of Pd and 12 of 55 of Pt.", "The gradient at Ni is less sure than the known error says. In our repeats of gradients over 0.3 × 10²¹ V/m² that passed our other checks, our DFT code's and VASP's sizes differed by over a quarter at 17 of 48 sites of Ni and 12 of 44 of Ir, against 4% of all others."], "caution": "Some of these results are doubtful; see the notes after them.", "values": {"sites": {"Hf": {"Vzz_1e21_V_per_m2": 8.82, "asymmetry": 0.38, "isotope": "177Hf", "quadrupole_coupling_size_MHz": 719, "highest_NQR_line_MHz": 152}, "Ni": {"Vzz_1e21_V_per_m2": 2.29, "asymmetry": 0.0, "isotope": "61Ni", "quadrupole_coupling_size_MHz": 8.99, "highest_NQR_line_MHz": 4.49}, "Pd": {"Vzz_1e21_V_per_m2": 11.8, "asymmetry": 0.0, "isotope": "105Pd", "quadrupole_coupling_size_MHz": 189, "highest_NQR_line_MHz": 56.7}, "Al": {"Vzz_1e21_V_per_m2": -0.8, "asymmetry": 0.93, "Vzz_axis": "at right angles to c", "isotope": "27Al", "quadrupole_coupling_size_MHz": 2.83, "highest_NQR_line_MHz": 0.757}}}, "structure": {"cell": {"a": 7.07, "c": 3.469}, "sites": [["Hf", "3f", 0.3966, 0, 0], ["Ni", "1a", 0, 0, 0], ["Pd", "2d", "1/3", "2/3", 0.5], ["Al", "3g", 0.755, 0, 0.5]], "relaxed_in": "r²SCAN", "starting_structure": "a calculated one from the Open Quantum Materials Database"}, "ground_state": {"method": "r²SCAN", "program": "our DFT code", "energy_above_hull_meV_per_atom": 4, "magnetic_order": "none"}, "notes_on_the_results": {"notes": ["By Löwdin's projections, Al's p orbital along the axis of Vzz holds 0.93 electrons, and the two across it 0.82 each on average. These counts move charge from anions to cations, so they compare only between sites with like neighbours, and to about 0.03 electron. In our tests an imbalance of under 0.2 electron followed the gradient poorly.", "At Hf, Ni and Pd, a coarser mesh of k-points may change the gradient by up to a quarter, or by 0.04 × 10²¹ V/m² where it is small.", "Where the asymmetry is near 1, Vzz's sign and axis say little."]}, "run_times": {"this_property": ["Our DFT code, r²SCAN single point with electric field gradients (9 atoms, 3,456 k-points): 25 s on 16 vCPUs (AMD EPYC).", "Our DFT code, r²SCAN single point with electric field gradients (9 atoms, 1,458 k-points): 49 s on 4 vCPUs (AMD EPYC).", "Our DFT code, r²SCAN single point (9 atoms, 686 k-points): 46 s on 4 vCPUs (AMD EPYC).", "Together these used 13 vCPU-minutes."]}}